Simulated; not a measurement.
{"formula": "La3Zn3Al8", "space_group": "Immm", "property": "plasma frequency and Fermi velocity", "method": {"name": "r²SCAN", "program": "The DFT code and BoltzTraP2 26.3.1", "known_error": "In our tests on 28 metals, its plasma frequencies missed the measured ones by 13% in the median and were mostly too high, most of all in the magnets Fe and FeSn, at 1.7 and 2.6 times the measured."}, "notes": ["BoltzTraP2 interpolated the bands from 2392 irreducible k-points. The sums over the Fermi surface are at 300 K, without spin–orbit coupling. The plasma frequency is Drude's, unscreened. All electrons are taken to have one mean free path λ, which isn't calculated. Correlations that make electrons heavier are left out."], "values": {"plasma_frequency_eV": 3.45, "rms_fermi_velocity_1e5_m_per_s": 4.81, "resistivity_times_mean_free_path_1e-16_ohm_m2": 21.7, "lowest_plasma_frequency_eV": 3.12, "highest_plasma_frequency_eV": 3.74, "resistivity_times_mean_free_path_along_best_axis_1e-16_ohm_m2": 19.7, "resistivity_times_mean_free_path_along_worst_axis_1e-16_ohm_m2": 25.0}, "structure": {"cell": {"a": 4.43, "b": 10.195, "c": 12.779}, "sites": [["La", "2a", 0, 0, 0], ["La", "4i", 0, 0, 0.3167], ["Zn", "2d", 0.5, 0, 0.5], ["Zn", "4h", 0, 0.2233, 0.5], ["Al", "8l", 0, 0.278, 0.1275], ["Al", "8l", 0, 0.3665, 0.3345]], "relaxed_in": "r²SCAN", "starting_structure": "a calculated one from the Alexandria database"}, "ground_state": {"method": "r²SCAN", "program": "dft", "energy_above_hull_meV_per_atom": 87, "magnetic_order": "none"}, "notes_on_the_results": {"notes": ["The plasma frequency is 3.74 eV along c, 3.47 along a and 3.12 along b, with a root mean square of 3.45. On their own k-mesh, these sums have 0.41 states per eV and atom at the Fermi level.", "The resistivity times λ is 19.7 × 10⁻¹⁶ Ω m² along c, 21.0 along a and 25.0 along b, with a harmonic mean of 21.7."]}, "run_times": {"this_property": ["r²SCAN single point with band energies, 10 runs (14 atoms, 160 k-points): from 10 s (bands at 54 k-points) to 46 s (bands at 1,196 k-points) on 16 vCPUs (AMD EPYC), summing to 4.0 min.", "BoltzTraP2, band interpolation and Boltzmann transport, 5 runs (14 atoms, 5 bands): from 5 s (54 irreducible k-points) to 35 s (2,392 irreducible k-points) on 4 vCPUs (AMD EPYC), summing to 60 s.", "Together these used 69 vCPU-minutes."]}}